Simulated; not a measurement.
{"formula": "ZnAlON", "space_group": "Pmc2_1", "property": "point defect", "of": {"defect": "Mg on Al's site"}, "method": {"name": "r²SCAN supercell at one k-point, searched from several starting structures in PBEsol, corrected for its size, and set against HSE06's band edges", "program": "VASP 6.6.1, with our DFT code for the band edges and the permittivity, and pydefect 0.10.1 for the correction", "known_error": "Twenty-four acceptors' levels were 0.26 eV from measured ones on average, and mostly too deep, and localised holes were up to 0.8 eV too deep; formation energies were 0.5 eV off for Schottky and Frenkel pairs, nearly all in halides, and a like calculation of neutral oxygen vacancies was 0.8 eV off."}, "notes": ["Charges from +1 to −1 were calculated, in a supercell of 64 atoms whose images lie 9.8 Å apart. There, at one mean-value k-point, away from Γ, VASP relaxed nine defect structures with PBEsol, and then, with r²SCAN, the best at each charge that the defect held. A relaxation stops, often at its first step in the second functional, once it is predicted to gain under 4 meV more in the first or 8 meV in the second, and that gain is counted. One that runs out of steps may have up to 50 meV left. The size correction (after Kumagai and Oba) uses a static permittivity of 8.4 to 10.0 by axis.", "The remaining notes are on the crystal's structure and ground state.", "The gap of an oxide of Zn, Cd, In or tetravalent Sn in r²SCAN is often half the real one."], "caution": "Some of these results are doubtful; see the notes after them.", "values": {"host_band_gap_eV": 3.44, "stable_charges": [0, -1], "further_charges_may_be_stable": true, "transition_levels": [{"charges": "0/-1", "above_valence_band_eV": 0.99, "below_conduction_band_eV": 2.45, "kind": "hole localised at the defect"}], "formation_energy_with_fermi_level_at_valence_band_top_eV": {"0": 2.54, "-1": 3.54}, "formation_energy_with_fermi_level_in_mid_gap_eV": 1.82, "growth_for_these_energies": {"chemical_potentials_from_elements_at_0_K_eV": {"Mg": -2.5, "Al": -3.1}, "in_equilibrium_with": ["elemental Zn", "solid AlN from the Materials Project", "solid ZnAl₂O₄ from the Materials Project", "solid MgAl₂O₄ from the Materials Project"]}, "unpaired_electrons": {"0": 1, "-1": 0}, "capture_of_a_carrier": {"charge_before": 0, "captures": "electron", "zero_phonon_line_eV": 2.45, "relaxation_energy_eV": 0.59, "mean_phonon_energy_meV": 67, "huang_rhys_factor": 8.7, "classical_barrier_to_nonradiative_capture_eV": 1.46, "emission_peak_if_radiative_eV": 1.86, "emission_width_at_300_K_eV": 0.51}}, "structure": {"cell": {"a": 3.146, "b": 5.514, "c": 5.084}, "sites": [["Zn", "2a", 0, 0.1504, 0], ["Al", "2b", 0.5, 0.3352, 0.4872], ["O", "2b", 0.5, 0.3609, 0.8456], ["N", "2a", 0, 0.1899, 0.3849]], "relaxed_in": "r²SCAN", "starting_structure": "a calculated one from the Open Quantum Materials Database"}, "ground_state": {"method": "r²SCAN", "program": "our DFT code", "energy_above_hull_meV_per_atom": 0, "magnetic_order": "none"}, "notes_on_the_results": {"notes": ["Aligned by the mean electrostatic potential, HSE06's valence-band top lies 0.74 eV below r²SCAN's, and its conduction-band bottom 0.20 eV above r²SCAN's, whose gap is 2.50 eV with the supercell's settings. Unless it is said below, a deep level stays put while those edges move, so its depth changes by that edge's shift.", "At the level (0/−1) the hole is localised on a single N (one with 1 Al, 1 Mg and 2 Zn neighbours). Its energy is taken from the orbital that it empties, in the distorted cell with that orbital filled, since r²SCAN would spread it out, and moves with the valence-band top from r²SCAN to HSE06. It isn't known whether the defect can turn positive, since no starting structure put a second hole into the first one's distortion.", "At a charge of −1, it has 2 O at 1.97 Å and 2 N at 1.98 Å, where Al had 2 O at 1.83 Å and 2 N at 1.84 Å. At a charge of 0 the defect has the localised hole. 47% of its orbital is on one N, with 14% on one Zn and 11% on another N nearby. The first N's bond to Al, of 1.79 Å, lengthens by 0.07 Å, its 2 bonds to Zn, of 1.92 Å, lengthen by 0.03 Å, and its bond to Mg, of 1.98 Å, lengthens by 0.10 Å.", "By these energies the crystal can't form from N₂ and O₂ at 1000 K and 1 bar (−1.03 eV for N and −1.10 eV for O), so the growth that needs the least of those gases is taken, whether or not it is the best.", "At a charge of 0 the defect can capture an electron from the conduction-band bottom, which frees 2.45 eV. The atoms then move, by 1.5 amu^½ Å in mass-weighted distance, and give 0.59 eV to phonons, so the emission peaks at 1.86 eV. Of that relaxation, 0.26 eV is the correction for the cell's size, mostly for the ions' polarisation beyond it. The motion and its forces are only those within the cell. By the forces that set off that motion, the phonons' mean energy is 67 meV, and so the Huang–Rhys factor is 8.7. That makes the band 0.47 eV wide at half its height in the cold, and 0.51 eV at 300 K. The two states' parabolas cross 1.5 eV up, which is the classical barrier to capture without light. Any error in HSE06's gap passes into these energies. Stiff modes rule the phonons' mean energy, so the Huang–Rhys factor is a lower bound. In our tests in GaN, this method's emission peaks were 0.15 to 0.9 eV too low.", "With the Fermi level at the valence-band top, the formation energy is 6.93 eV at a charge of +1. By these runs that charge is never stable, and in a larger cell the defect may not keep it.", "Only the nearest neighbours are listed, so longer bonds may be left out. HSE06 often makes so wide a gap too narrow, by a few tenths of an eV or, in the widest, by over 2 eV, so levels may lie further from one edge or both than is given, and one just inside the true gap may be missed. The edges' error also passes into the formation energies of charged states, and of those with a shallow or localised carrier."]}, "run_times": {"this_property": ["Our DFT code, r²SCAN single point (8 atoms, 108 k-points): 6 s on 4 vCPUs (AMD EPYC).", "Our DFT code, HSE06 single point with band energies (8 atoms, 108 k-points, bands at 4 k-points): 34 s on 16 vCPUs (AMD EPYC).", "Our DFT code, r²SCAN single point with band energies (8 atoms, 250 k-points, bands at 4 k-points): 9 s on 4 vCPUs (AMD EPYC).", "Our DFT code, r²SCAN DFPT Γ-point phonons, permittivity and Born charges with their ground state (8 atoms, 168 k-points, further k-points of its own for the field's response): 18 s on 16 vCPUs (AMD EPYC).", "pydefect, finite-size charge corrections, 12 runs: 2 to 3 s each on 4 vCPUs (AMD EPYC), summing to 30 s.", "Its runs, timed or not, include those on the perfect crystal, and any on an element, but not those behind its hull of competing phases."]}}